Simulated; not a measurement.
{"formula": "CoSb3", "space_group": "Im-3", "property": "the optical frequencies, with the atoms that move in each", "method": {"name": "lattice dynamics at Γ, starting from the crystal as relaxed in vdW-DF2", "program": "VASP 6.6.1", "run_in": "vdW-DF2", "as_run": ["VASP calculated the vibrations at Γ from displacements in vdW-DF2, for the relaxed crystal."], "in_general": "The harmonic frequencies at the zone centre of the primitive cell are calculated in the ground state's own method and magnetic order, for a metal or an insulator. They leave out the longitudinal shift, anharmonicity and the rest of the zone, so they can't show that a crystal is stable. Against 15 or more crystals' measurements, r²SCAN's and HSE06's highest frequency was typically 2 or 3% off, more if soft. Our DFT code gives the force constants, or VASP the forces on displaced atoms, from which our own scripts take them. The scripts impose the crystal's symmetry and the acoustic sum rule, and find the modes."}, "notes": ["VASP calculated the vibrations at Γ from displacements in vdW-DF2, for the relaxed crystal."], "values": {"lowest_optical_vibration_at_Γ_in_cm⁻¹": 70, "highest_vibration_at_Γ_without_the_longitudinal_shift_in_cm⁻¹": 210}, "structure": {"cell": {"a": 9.467}, "sites": [["Co", "8c", 0.25, 0.25, 0.25], ["Sb", "24g", 0, 0.1575, 0.3338]], "relaxed_in": "vdW-DF2", "starting_structure": "a measured one from the Crystallography Open Database"}, "notes_on_the_results": {"notes": ["Optical vibrations at Γ in cm⁻¹, each with the element that has the largest share of its kinetic energy: 70 (×3, 98% Sb), 72 (×3, 100% Sb), 94 (×3, 100% Sb), 101 (80% Sb), 101 (×3, 91% Sb), 104 (×2, 100% Sb), 114 (×2, 78% Sb), 119 (×3, 96% Sb), 122 (×3, 100% Sb), 133 (100% Sb), 148 (×3, 100% Sb), 149 (×3, 86% Sb), 153 (100% Sb), 157 (×2, 100% Sb), 190 (×3, 84% Co), 194 (80% Co), 199 (×3, 87% Co), 202 (×2, 78% Co), 210 (×3, 86% Co).", "Each element's frequency in cm⁻¹, if one of its atoms moved in every primitive cell, all in step, with the other atoms held, as a root mean square over sites and directions: Co 188 and Sb 119. The root mean square of all the frequencies at Γ, with the three acoustic ones as zero, is 139 cm⁻¹."]}, "run_times": {"this_calculation": ["VASP, vdW-DF2 forces in one displaced cell for Γ phonons, 5 runs (16 atoms, 6×6×6 k-mesh): 22 to 63 min each on 16 vCPUs, summing to 3.4 h."]}}